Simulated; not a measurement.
{"formula": "CaNi2Sb2", "space_group": "P4/nmm", "property": "relaxed structure and formation energy", "method": {"name": "r²SCAN", "program": "dft", "known_error": "On compounds other than oxides and halides in our tests, it missed measured formation enthalpies by 0.06 eV per atom and volumes by 1.6% on average. Its competing phases and elements may have used any of our builds. Put on one zero, their energies agreed within 0.13 meV per atom in nine of ten, but about one magnetic run in fifty ended in another state."}, "notes": ["A learned potential took the relaxation's first steps, and DFT finished it. No distortion of lower symmetry was looked for, except any that an order of spins or orbitals brings, so the crystal may be unstable against one.", "The values with spin–orbit coupling rest on a further run, with no atom moved. All the others leave it out.", "The hull is built from a list of measured and predicted phases of these elements, in the same method. Most of those were relaxed by a learned potential and then loosely by DFT, which in a few left the potential's cell as it was.", "In our tests the cohesive energies of 22 transition metals missed by 0.4 eV per atom on average, and a compound carries its elements' errors in proportion.", "The states at the Fermi level are averaged over about 0.1 eV.", "A label such as Ni1 counts that element's sites, in the structure's order.", "The formation energy is relative to fcc Ca, ferromagnetic fcc Ni and rhombohedral Sb."], "values": {"formation_energy_eV_per_atom": -0.537, "energy_above_hull_meV_per_atom": 13, "cohesive_energy_eV_per_atom": 3.83, "band_gap_eV": 0.0, "states_at_fermi_level_per_eV_per_atom": 0.55, "unenhanced_sommerfeld_coefficient_mJ_per_K2_per_mol_of_atoms": 1.29, "density_g_per_cm3": 6.76, "volume_Å3_per_atom": 19.7, "magnetic_order": "none", "formation_energy_with_spin_orbit_eV_per_atom": -0.534, "band_gap_with_spin_orbit_eV": 0.0, "states_at_fermi_level_with_spin_orbit_per_eV_per_atom": 0.55, "dimensions_of_bonding": 3, "is_polar": false, "nearest_neighbours_Å": {"Ni–Sb": 2.5, "Ca–Ni": 3.27}, "neighbours": {"Ca": "8 Ni (4 at 3.27 and 4 at 3.41 Å) and 8 Sb (4 at 3.31 and 4 at 3.45 Å) [1 more Sb at 3.70 Å]", "Ni1": "4 Sb at 2.55 Å, 4 Ni at 3.12 Å and 4 Ca at 3.27 Å", "Ni2": "5 Sb (1 at 2.50 and 4 at 2.55 Å) and 4 Ca at 3.41 Å", "Sb1": "4 Ni at 2.55 Å, 4 Sb at 3.12 Å and 4 Ca at 3.45 Å [distorted cuboctahedron]", "Sb2": "5 Ni (1 at 2.50 and 4 at 2.55 Å) and 4 Ca at 3.31 Å [1 more Ca at 3.70 Å]"}, "lowest_mixture_of_other_formulas": [{"formula": "NiSb", "space_group": "P6_3/mmc", "share_of_atoms": 0.5, "formation_energy_eV_per_atom": -0.255, "structure_is_from": "the Materials Project"}, {"formula": "Ca4Sb3", "space_group": "Pbam", "share_of_atoms": 0.35, "formation_energy_eV_per_atom": -1.208, "structure_is_by_analogy": true}, {"formula": "Ni", "share_of_atoms": 0.15}], "energy_above_that_mixture_meV_per_atom": 13}, "structure": {"origin_choice": 2, "cell": {"a": 4.408, "c": 10.141}, "sites": [["Ca", "2c", 0.25, 0.25, 0.238], ["Ni", "2a", 0.75, 0.25, 0], ["Ni", "2c", 0.25, 0.25, 0.6263], ["Sb", "2b", 0.75, 0.25, 0.5], ["Sb", "2c", 0.25, 0.25, 0.8728]], "relaxed_in": "r²SCAN", "before_relaxation": {"source": "a calculated one, made by putting other elements into a structure from the Materials Project or the Crystallography Open Database and relaxing it with the learned potential PET-OMat", "space_group": "P4/nmm", "origin_choice": 2, "cell": {"a": 4.434, "c": 10.211}, "sites": [["Ca", "2c", 0.25, 0.25, 0.237], ["Ni", "2a", 0.75, 0.25, 0], ["Ni", "2c", 0.25, 0.25, 0.6271], ["Sb", "2b", 0.75, 0.25, 0.5], ["Sb", "2c", 0.25, 0.25, 0.8726]]}}, "notes_on_the_results": {"notes": ["Another structure of this formula, one built by analogy with a form of SrNi₂Sb₂, in space group I4/mmm, lies 22 meV per atom above the crystal.", "The relaxed crystal is itself among the listed phases, one from Alexandria.", "No lower state came from starting with parallel or opposed spins."]}, "run_times": {"relaxation_and_ground_state": ["The learned potential PET-OMat, first guess at the structure, which DFT may not use (10 atoms): 11 s on 4 vCPUs (AMD EPYC).", "r²SCAN single point, 10 runs (10 atoms): from 8 s (192 k-points, light settings) to 31 s (192 k-points, spin-polarised, light settings) on 4 vCPUs (AMD EPYC), summing to 2.4 min.", "r²SCAN single point, 3 runs (20 atoms, spin-polarised, light settings): from 13 s (98 k-points) to 24 s (128 k-points) on 16 vCPUs (AMD EPYC), summing to 56 s.", "r²SCAN relaxation (10 atoms, 196 k-points, 4 steps): 8 s on 16 vCPUs (AMD EPYC).", "r²SCAN single point with band energies (10 atoms, 256 k-points, bands at 115 k-points): 11 s on 16 vCPUs (AMD EPYC).", "r²SCAN single point with density of states (10 atoms, 147 k-points, 1,176-point k-mesh for the density of states): 11 s on 16 vCPUs (AMD EPYC).", "r²SCAN+SOC single point with density of states (10 atoms, 147 k-points, 1,176-point k-mesh for the density of states): 30 s on 16 vCPUs (AMD EPYC).", "Together these used 41 vCPU-minutes."]}}